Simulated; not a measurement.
{"formula": "Ba2AlCrTe5", "space_group": "Cmc2_1", "property": "magnetic ground state among collinear orders", "method": {"name": "r²SCAN+rVV10", "program": "dft", "known_error": "On insulators without a U in our tests, it told rightly whether a magnet has a net moment or is an antiferromagnet in 124 of 135, missed measured ordered moments by 0.4 μB on average, and gave an order to 9 of 22 that really have none. Its competing phases and elements may have used any of our builds. Put on one zero, their energies agreed within 0.13 meV per atom in nine of ten, but about one magnetic run in fifty ended in another state."}, "notes": ["The moments are spins alone, and a site's is that within a sphere whose radius is about 0.4 of its atom's shortest bond.", "A label such as Te1 counts that element's sites, in the structure's order.", "The values with spin–orbit coupling rest on a further run, with no atom moved and the spins started along c. All the others leave it out.", "Without a U, the gap in r²SCAN+rVV10 of a compound with moments on an open d shell can be several times too narrow.", "With spin–orbit coupling a gap in r²SCAN+rVV10 is usually too narrow, so it needn't be nearer the real one than the gap without."], "caution": "Some of these results are doubtful; see the notes after them.", "values": {"magnetic_order": "antiferromagnetic", "kind_of_order_is_decided_in_this_method": false, "net_moment_μB_per_formula_unit": 0.0, "site_moments_μB": {"Cr": [3.28, -3.28], "Te1": [0.03, -0.03], "Te2": [0.12, -0.12], "Te3": [0.08, -0.08], "Te4": [0.06, -0.06]}, "with_spin_orbit": {"sizes_of_spin_moments_μB": {"Cr": 3.29}}, "without_it_on_the_same_k_points": {"sizes_of_spin_moments_μB": {"Cr": 3.28}}, "list_of_orders": [{"order": "the ground state's order (spins opposed in none of the Cr–Cr pairs at 4.36 Å, none at 7.41 Å and all at 10.29 Å)", "energy_meV_per_magnetic_atom": -0.8}, {"order": "parallel spins", "energy_meV_per_magnetic_atom": 0}, {"order": "spins opposed in none of the Cr–Cr pairs at 4.36 Å, half at 7.41 Å and all at 10.29 Å", "energy_meV_per_magnetic_atom": 0.3}, {"order": "spins opposed in none of the Cr–Cr pairs at 4.36 Å, half at 7.41 Å and none at 10.29 Å", "energy_meV_per_magnetic_atom": 0.8}, {"order": "spins opposed in all of the Cr–Cr pairs at 4.36 Å, half at 7.41 Å and half at 10.29 Å", "energy_meV_per_magnetic_atom": 49}]}, "structure": {"cell": {"a": 4.355, "b": 20.108, "c": 13.718}, "sites": [["Ba", "4a", 0, 0.1204, 0], ["Ba", "4a", 0, 0.1308, 0.3752], ["Al", "4a", 0, 0.4325, 0.2508], ["Cr", "4a", 0, 0.2059, 0.6625], ["Te", "4a", 0, 0.0595, 0.6389], ["Te", "4a", 0, 0.2885, 0.0334], ["Te", "4a", 0, 0.3057, 0.3002], ["Te", "4a", 0, 0.3426, 0.6842], ["Te", "4a", 0, 0.4996, 0.4086]], "relaxed_in": "r²SCAN+rVV10", "starting_structure": "a calculated one from the Alexandria database"}, "ground_state": {"method": "r²SCAN+rVV10", "program": "dft", "energy_above_hull_meV_per_atom": 55}, "notes_on_the_results": {"notes": ["By their coarse meshes of k-points, the list's energies can be several meV off.", "The magnetic order is undecided, since the lowest states are too close to rank with confidence. One of them has a net moment of 3.0 μB per formula unit, and the values are for another. Spins are parallel out to 9.64 Å, and opposed in all of the Cr–Cr pairs at 10.29 Å and in all at 10.75 Å. The spins form alternating (012) layers, 3.2 Å apart.", "This is the lowest state found from eight collinear starts. The list's distances and energies, per Cr, are from rougher runs with fewer k-points, on the structure relaxed from parallel spins. With the full k-points, and relaxed only where that promised a gain, this state lies 0.7 meV per Cr below parallel spins. Relaxing this order promised next to no gain, so its structure is the one to which the parallel start relaxed. In the rougher runs, an opposed order at +1.8 meV per Cr has a gap in r²SCAN+rVV10 that is 0.17 eV wider than parallel spins'. The list leaves out further states, from +1.5 up.", "The ground state's band edges weren't searched for again with spin–orbit coupling, so its gap with that may be too wide."]}}